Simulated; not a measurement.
{"formula": "MnPd4Au2", "space_group": "P1", "property": "Bader charges", "method": {"name": "r²SCAN, with Bader's analysis of the density", "program": "our DFT code", "known_error": "In our tests on over 100 crystals, our DFT code's and VASP's mean charges of an element differed by 0.01 e in the median, and by about 0.3 e at most, in perchlorates, where our DFT code's match a calculation with all the electrons."}, "notes": ["Sites are numbered by element in the order of the structure's list, and are given only where an element's atoms differ by 0.05 e or more.", "A Bader charge is not an oxidation state: in a salt it's usually smaller, and in an alloy it also counts how the atoms share the space.", "Our own script averages the atoms' charges, and gives any maximum of the density on a bond between two like atoms of a non-metal or metalloid to those atoms.", "Electrons between the atoms, as in an electride, count as an atom's unless the density has a maximum there.", "The values leave out spin–orbit coupling.", "The remaining notes are on the crystal's structure and ground state.", "r²SCAN can give a metal moments that are too large, or that the real one lacks, and can choose the wrong order."], "structure": {"cell": {"a": 4.863, "b": 7.409, "c": 7.426, "alpha": 60.21, "beta": 83.84, "gamma": 70.96}, "sites": [["Mn", "1a", 0, 0, 0], ["Mn", "1a", 0.4974, 0.7877, 0.6263], ["Pd", "1a", 0.4871, 0.5129, 0.4869], ["Pd", "1a", 0.4872, 0.6529, 0.0588], ["Pd", "1a", 0.4912, 0.0729, 0.7751], ["Pd", "1a", 0.4939, 0.932, 0.2014], ["Pd", "1a", 0.9873, 0.5838, 0.2746], ["Pd", "1a", 0.9902, 0.4339, 0.7019], ["Pd", "1a", 0.9922, 0.2865, 0.1303], ["Pd", "1a", 0.9928, 0.861, 0.4211], ["Au", "1a", 0.49, 0.2192, 0.345], ["Au", "1a", 0.4959, 0.3602, 0.9134], ["Au", "1a", 0.9884, 0.7174, 0.8512], ["Au", "1a", 0.9911, 0.1487, 0.5639]], "relaxed_in": "r²SCAN", "starting_structure": "a calculated one from the Alexandria database"}, "values": {"mean_charges_e": {"Mn": 1.03, "Pd": -0.13, "Au": -0.26}, "charges_of_unlike_sites_e": {"Pd1": -0.08, "Pd2": -0.13, "Pd3": -0.15, "Pd4": -0.22, "Pd5": -0.08, "Pd6": -0.11, "Pd7": -0.04, "Pd8": -0.21, "Au1": -0.19, "Au2": -0.28, "Au3": -0.33, "Au4": -0.24}, "mean_basin_volumes_Å3": {"Mn": 10.9, "Pd": 15.7, "Au": 17.8}}, "ground_state": {"method": "r²SCAN", "program": "our DFT code", "energy_above_hull_meV_per_atom": 17, "magnetic_order": "antiferromagnetic"}, "run_times": {"this_property": ["Our DFT code, r²SCAN single point with Bader charges (28 atoms, 245 k-points, spin-polarised): 13 min on 16 vCPUs (Intel Xeon)."]}}